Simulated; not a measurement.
{"formula": "CaGeO3", "space_group": "Pnma", "property": "point defect", "of": {"defect": "interstitial H"}, "method": {"name": "DD-RSH-CAM supercell at one k-point, with the atoms held where r²SCAN left them after a search in PBEsol, and corrected for its size", "program": "VASP 6.6.1, with our DFT code for the band gap and the permittivities, and pydefect 0.10.1 for the correction", "known_error": "Hydrogen's levels were 0.13 eV from measured ones on average in eight semiconductors, though in wide gaps it came out deep where a shallow state is also seen."}, "notes": ["Charges from +1 to −1 were calculated, in a supercell of 80 atoms whose images lie 10.5 Å apart. There, at one mean-value k-point, away from Γ, VASP relaxed eleven defect structures with PBEsol, and then, with r²SCAN, the best at each charge that the defect held. A relaxation stops, often at its first step in the second functional, once it is predicted to gain under 4 meV more in the first or 8 meV in the second, and that gain is counted. One that runs out of steps may have up to 50 meV left. The size correction (after Kumagai and Oba) uses a static permittivity of 17.1 to 19.0 by axis.", "Only its likeliest places were calculated, so a lower one may have been missed. Only the nearest neighbours are listed, so longer bonds may be left out.", "The remaining notes are on the crystal's structure and ground state.", "A real form can lie above another if it is made at high pressure or temperature. DFT can also misrank two forms, as r²SCAN puts rutile above anatase, and hcp Co above bcc.", "The gap in r²SCAN is typically 20 to 30% too narrow, by our tests."], "caution": "Some of these results are doubtful; see the notes after them.", "structure": {"cell": {"a": 5.285, "b": 7.449, "c": 5.261}, "sites": [["Ca", "4c", 0.035, 0.25, 0.493], ["Ge", "4a", 0, 0, 0], ["O", "4c", 0.4882, 0.25, 0.5676], ["O", "8d", 0.2145, 0.5351, 0.7136]], "relaxed_in": "r²SCAN", "starting_structure": "a calculated one from the Materials Project"}, "values": {"host_band_gap_eV": 5.18, "stable_charges": [1, 0], "transition_levels": [{"charges": "+1/0", "above_valence_band_eV": 5.15, "below_conduction_band_eV": 0.02, "kind": "shallow donor"}]}, "ground_state": {"method": "r²SCAN", "program": "our DFT code", "energy_above_hull_meV_per_atom": 65, "magnetic_order": "none"}, "notes_on_the_results": {"notes": ["VASP then ran DD-RSH-CAM on two of the defect's structures and on the perfect cell, with the atoms held. Those are the states that were stable in r²SCAN or might become so, and the hybrid hasn't tested any other charge. The valence-band top is the perfect cell's highest level, moved by r²SCAN's step from its k-point to the true top, and the gap of 5.2 eV is DD-RSH-CAM's by our DFT code. DD-RSH-CAM's share of exact exchange falls from 100% at short range to 24% at long range, which is the inverse of the crystal's electronic permittivity, and is half way between at 0.3 Å.", "As the Fermi level rises through the gap, the defect's charge goes from +1 to 0. (+1/0) is shallow: no deeper state of its electron was found, and a hydrogen-like model with a calculated band mass of 0.51 free-electron masses binds it by roughly 0.021 eV. No negative state was found to be stable in the gap.", "Counting from the valence-band top, the study from r²SCAN's energies, in HSE06's gap of 3.9 eV, has (+1/0) shallow, about 0.021 eV from the conduction-band bottom by a hydrogen-like model.", "At a charge of +1, it has 1 O at 0.99 Å.", "In DD-RSH-CAM some of the charge is in a band at a charge of 0, so that state is left out.", "These further numbers aren't settled. A state at a charge of 0 isn't counted, since some of the charge is in a band. If it is counted, then by DD-RSH-CAM's own states, at +1 and 0, (+1/0) lies 0.22 eV inside the conduction band. The energy of so spread an electron depends on the cell. At its one k-point, the perfect crystal's lowest empty level lies 0.74 eV above the conduction-band bottom, and the electron gains up to 0.46 eV by exchange with itself.", "A shallow level's depth isn't the hybrid's own, since the model takes its mass and permittivity from the study in r²SCAN. In our tests on nine oxides of Zn, Cd or main-group metals, DD-RSH-CAM's gap was always wider than the measured one, by 0.7 eV on average. So this gap may be too wide, and levels may lie nearer one edge or both than is given.", "The remaining notes are on the crystal's structure and ground state.", "The crystal lies 65 meV per atom above another structure of this formula, one from the Materials Project in space group I4_1/a."]}, "run_times": {"this_property": ["Our DFT code, r²SCAN DFPT permittivity and Born charges with their ground state (20 atoms, 72 k-points, further k-points of its own for the field's response): 26 s on 16 vCPUs (AMD EPYC).", "Our DFT code, RPA@r²SCAN dielectric matrix at one q-point with its ground state (20 atoms, 4 k-points, 864 empty bands, 150 eV screening cutoff): 18 s on 16 vCPUs (AMD EPYC).", "Our DFT code, DD-RSH-CAM single point (20 atoms, 54 k-points): 56 s on 16 vCPUs (AMD EPYC).", "Our DFT code, r²SCAN single point (20 atoms, 54 k-points): 9 s on 4 vCPUs (AMD EPYC).", "Our DFT code, HSE06 single point (20 atoms, 54 k-points): 46 s on 16 vCPUs (AMD EPYC).", "Our DFT code, r²SCAN single point with band energies (20 atoms, 96 k-points, bands at 4 k-points): 15 s on 4 vCPUs (AMD EPYC).", "Our DFT code, r²SCAN DFPT Γ-point phonons, permittivity and Born charges with their ground state (20 atoms, 72 k-points, further k-points of its own for the field's response): 61 s on 16 vCPUs (AMD EPYC).", "pydefect, finite-size charge corrections, 13 runs: 2 to 3 s each on 4 vCPUs, summing to 27 s.", "Its runs, timed or not, include those on the perfect crystal, and the semilocal search for the defect's structures."]}}